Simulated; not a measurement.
{"material": "an amorphous solid of 5.0% Ga, 10.0% Ge, 85.0% Se by atoms", "nominal_atomic_percent": {"Ga": 5.0, "Ge": 10.0, "Se": 85.0}, "how_its_cells_were_made": "A learned potential (a NEP) cooled 6 melts of about 100 atoms (starting temperature 1200 K) at 0.7 K/ps, under 0.3 GPa, and another, PET-MAD, annealed them. VASP, in r²SCAN+rVV10 without spin, then relaxed each glass's atoms and volume at 0 K. The melts were cooled under a load, which was chosen to bring six trial glasses near their measured densities. So fast a quench leaves more disorder than a real glass has, and the composition may really crystallise or unmix.", "cell": "Number 6 of 6. One cell's values scatter about the glass's.", "atoms_in_the_cell": {"Ga": 6, "Ge": 10, "Se": 86}, "structure": {"method": "A learned potential's quench, last relaxed in r²SCAN+rVV10 by our DFT code.", "cubic_cell_side_angstrom": 14.648, "positions_angstrom": {"Ga": [[10.42, 13.4, 13.39], [1.24, 5.94, 2.63], [6.63, 4.05, 1.71], [6.28, 1.72, 3.96], [8.8, 0.89, 1.38], [10.43, 8.26, 14.27]], "Ge": [[14.25, 9.93, 8.17], [9.76, 1.55, 4.7], [2.16, 12.14, 8.21], [6.54, 13.45, 9.37], [4.56, 6.94, 1.87], [8.58, 4.87, 5.34], [8.44, 11.15, 11.39], [13.54, 0.13, 13.96], [8.32, 7.03, 2.29], [13.69, 7.34, 0.28]], "Se": [[8.55, 7.35, 8.25], [0.96, 10.95, 6.53], [13.74, 5.77, 3.74], [12.86, 0.52, 11.73], [7.3, 5.66, 7.21], [0.96, 5.98, 0.24], [5.52, 12.83, 3.52], [11.88, 13.75, 0.63], [13.13, 8.0, 4.0], [4.46, 10.76, 3.68], [0.38, 12.89, 14.34], [6.68, 12.68, 1.46], [14.63, 4.61, 8.45], [10.83, 10.5, 3.88], [1.0, 0.91, 9.01], [0.88, 9.88, 10.22], [8.88, 13.24, 2.04], [5.62, 12.13, 7.59], [11.56, 5.43, 11.67], [3.53, 4.94, 8.94], [3.85, 14.55, 14.15], [10.16, 3.31, 6.25], [7.6, 1.57, 12.49], [13.41, 3.98, 11.8], [10.66, 5.0, 9.54], [7.28, 9.27, 7.7], [7.75, 0.46, 5.29], [3.36, 10.79, 13.85], [2.34, 11.35, 2.85], [2.29, 12.96, 13.0], [11.99, 10.06, 13.83], [8.11, 3.66, 11.68], [9.63, 1.12, 13.7], [13.85, 8.82, 13.08], [2.78, 7.62, 3.31], [9.04, 9.07, 1.44], [13.63, 1.51, 7.92], [0.62, 6.52, 7.33], [9.78, 9.29, 10.77], [8.21, 5.39, 0.57], [9.84, 6.35, 4.03], [11.63, 6.25, 0.32], [3.98, 2.83, 6.4], [5.14, 6.78, 12.88], [4.37, 4.68, 1.21], [6.27, 7.43, 3.43], [12.72, 11.24, 5.06], [1.92, 10.13, 0.85], [6.34, 1.05, 8.63], [5.47, 12.94, 11.47], [4.01, 1.32, 4.62], [2.63, 0.67, 1.24], [10.11, 2.48, 2.59], [8.96, 7.8, 12.38], [11.27, 14.39, 4.92], [13.94, 1.53, 4.0], [0.51, 14.13, 4.05], [6.07, 10.67, 11.29], [11.86, 13.06, 11.53], [13.92, 2.06, 0.65], [5.37, 4.08, 10.3], [12.7, 13.33, 8.07], [4.88, 1.84, 10.38], [8.81, 12.93, 9.81], [12.19, 11.0, 8.56], [8.76, 11.75, 13.66], [0.72, 13.34, 9.73], [5.25, 8.33, 14.6], [1.53, 2.59, 0.35], [1.97, 3.85, 3.66], [13.32, 7.86, 7.48], [3.08, 10.42, 9.55], [4.07, 7.15, 9.46], [6.57, 4.12, 4.19], [9.36, 3.06, 9.74], [13.68, 9.09, 2.01], [3.16, 4.86, 5.37], [0.01, 2.51, 5.98], [0.6, 4.95, 10.76], [3.2, 7.38, 11.62], [7.55, 9.66, 5.4], [6.46, 1.62, 1.46], [13.8, 12.44, 3.27], [10.63, 13.89, 7.15], [3.76, 13.51, 7.14], [8.88, 11.48, 4.85]]}}, "density": {"method": "The volume that VASP's r²SCAN+rVV10 gave after the learned potential's quench.", "known_error": "It was about 4% under the measured density in 32 chalcogenide glasses and films.", "g_per_cm3": 4.19}, "thermal_conductivity": {"method": "Calculated by the harmonic theory of Allen and Feldman, in r²SCAN+rVV10 without spin, by our plane-wave PAW DFT code. That relaxed the cell's atoms again at its volume, to 0.003 eV/Å, and found its force constants by perturbation theory, at 420 eV and Γ. They were interpolated to 4×4×4 wavevectors. The long-ranged forces of the Born charges are left out in this cell, where the filled and empty levels at that k-point, which may be a defect's, lie within 0.5 eV, and the levels there are smeared by 0.05 eV. A mode's diffusivity sums its couplings to the others by the heat flux, and we gave that sum's delta function a Gaussian's standard deviation of 0.35 meV, which is four spacings of the lower half of the modes. The modes have Bose–Einstein statistics, and the structure is frozen at every temperature. Anharmonicity, the long free paths of sound waves, any electrons' heat and a film's interfaces are left out.", "known_error": "It usually reads low, and it failed its check on changes. For about 35 chalcogenide glasses and films at room temperature, it gave a median of about 0.75 of the measured value, and 0.6 to 1.15 for eight in ten. Most bulk selenides read about 0.7, as did Ge₂Sb₂Te₅, the best-measured film, while one laboratory's films and two Te-rich glasses mostly read high. It followed the changes among bulk Ge–Ga–Se glasses, but among like tellurides it did worse than assuming none. Other temperatures are unchecked, and many such glasses soften or crystallise below 600 K.", "at_300_k_w_per_m_k": 0.128, "along_x_y_and_z_at_300_k_w_per_m_k": [0.139, 0.141, 0.105], "by_temperature_w_per_m_k": {"100 K": 0.118, "150 K": 0.124, "200 K": 0.126, "250 K": 0.128, "300 K": 0.128, "400 K": 0.129, "500 K": 0.13, "600 K": 0.13}}, "run_times": ["r²SCAN+rVV10 relaxation, perturbation theory and Allen–Feldman sums in our DFT code (102 atoms): 4,028 s on 16 vCPUs (AMD EPYC)."]}